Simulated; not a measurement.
{"formula": "Ca2ZnN2", "space_group": "I4/mmm", "property": "point defect", "of": {"defect": "C on N's site"}, "method": {"name": "HSE06 supercell at one k-point, with the atoms held where r²SCAN left them after a search in PBEsol, and corrected for its size", "program": "VASP 6.6.1, with our DFT code for the band gap and the permittivities, and pydefect 0.10.1 for the correction", "known_error": "Only two deep acceptors' levels were checked, which were 0.06 and 0.13 eV deeper than measured."}, "notes": ["Charges from +1 to −1 were calculated, in a supercell of 60 atoms whose images lie 10.1 Å apart. There, at one mean-value k-point, away from Γ, VASP relaxed ten defect structures with PBEsol, and then, with r²SCAN, the best at each charge that the defect held. A relaxation stops, often at its first step in the second functional, once it is predicted to gain under 4 meV more in the first or 8 meV in the second, and that gain is counted. One that runs out of steps may have up to 50 meV left. The size correction (after Kumagai and Oba) uses a static permittivity of 14.0 to 14.1 by axis.", "Each charge's spin was chosen at a k-point that splits degenerate levels, and in PBEsol unless another came close there, so a higher one may be the true one. Only the nearest neighbours are listed, so longer bonds may be left out."], "values": {"host_band_gap_eV": 1.65, "stable_charges": [1, 0, -1], "transition_levels": [{"charges": "+1/0", "above_valence_band_eV": 0.38, "below_conduction_band_eV": 1.27}, {"charges": "0/-1", "above_valence_band_eV": 0.97, "below_conduction_band_eV": 0.68}]}, "structure": {"cell": {"a": 3.571, "c": 12.503}, "sites": [["Ca", "4e", 0, 0, 0.3369], ["Zn", "2a", 0, 0, 0], ["N", "4e", 0, 0, 0.1456]], "relaxed_in": "r²SCAN", "starting_structure": "a measured one from the Crystallography Open Database"}, "ground_state": {"method": "r²SCAN", "program": "our DFT code", "energy_above_hull_meV_per_atom": 0, "magnetic_order": "none"}, "notes_on_the_results": {"notes": ["VASP then ran HSE06 on four of the defect's structures and on the perfect cell, with the atoms held. Those are the states that were stable in r²SCAN or might become so, and the hybrid hasn't tested any other charge. The valence-band top is the perfect cell's highest level, moved by r²SCAN's step from its k-point to the true top, and the gap of 1.6 eV is HSE06's by our DFT code.", "As the Fermi level rises through the gap, the defect's charge goes from +1 to 0, then −1. (+1/0) lies 0.38 eV above the valence-band top and 1.27 eV below the conduction-band bottom. (0/−1) lies 0.97 eV above the valence-band top and 0.68 eV below the conduction-band bottom.", "Counting from the valence-band top, the study from r²SCAN's energies, in the same gap, has (+1/0) at 0.52 eV; (0/−1) at 1.00 eV.", "At a charge of −1, it has 1 Zn at 1.83 Å and 5 Ca at 2.53 to 2.56 Å, where N had 1 Zn at 1.82 Å and 5 Ca at 2.39 to 2.53 Å. At a charge of 0, with one unpaired electron and 59% of the atoms' spin on one C, it has 1 Zn at 1.86 Å and 5 Ca at 2.54 to 2.61 Å, where N had 1 Zn at 1.82 Å and 5 Ca at 2.39 to 2.53 Å. At a charge of +1, with two unpaired electrons and 55% of the atoms' spin on one C, it has 1 Zn at 1.87 Å and 5 Ca at 2.56 to 2.65 Å, where N had 1 Zn at 1.82 Å and 5 Ca at 2.39 to 2.53 Å.", "The remaining notes are on the crystal's structure and ground state.", "At its size, the gap in r²SCAN is typically 20 to 40% too narrow, by our tests, and can be under half the real one."]}, "run_times": {"this_property": ["Our DFT code, r²SCAN single point (5 atoms, 147 k-points): 5 s on 4 vCPUs (AMD EPYC).", "Our DFT code, HSE06 single point with band energies (5 atoms, 243 k-points, bands at 4 k-points): 34 s on 16 vCPUs (AMD EPYC).", "Our DFT code, r²SCAN single point with band energies (5 atoms, 243 k-points, bands at 4 k-points): 5 s on 4 vCPUs (AMD EPYC).", "Our DFT code, r²SCAN DFPT Γ-point phonons, permittivity and Born charges with their ground state (5 atoms, 288 k-points, further k-points of its own for the field's response): 30 s on 4 vCPUs (Intel Xeon 6975P-C).", "pydefect, finite-size charge corrections, 17 runs: 2 to 4 s each on 4 vCPUs, summing to 42 s.", "Its runs, timed or not, include those on the perfect crystal, and the semilocal search for the defect's structures."]}}